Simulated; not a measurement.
{"formula": "Ba2Mn2Sb2O", "space_group": "P6_3/mmc", "property": "electric field gradients and quadrupole couplings", "method": {"name": "r²SCAN+rVV10", "program": "dft", "known_error": "In our tests on 74 crystals, none a known magnet or with a U, 83 quadrupole couplings lay typically 10% from the measured ones, but small ones can be far off, and in four salts with nearly degenerate d orbitals Fe's Mössbauer splittings were mostly 1.6 to 3 times too large."}, "notes": ["The gradients are for atoms at rest. Vzz is the tensor's principal value of largest size. A coupling is the size of eQVzz/h, for the isotope's tabulated quadrupole moment Q (Stone, IAEA, INDC(NDS)-0833, 2021). A site's number counts its element's sites in the structure's order.", "Spin–orbit coupling is left out, which can move the gradients at and beside Sb. In our tests it moved some heavy elements' by next to nothing, and Bi's in Bi₂Se₃ by over half.", "The gradients are those of the magnetic state, whose order, uneven filling of the orbitals or slight distortion can give a site a gradient or an asymmetry that the structure's symmetry forbids. Where it makes a site's atoms differ, the largest is given. An NQR line leaves out the hyperfine field of that order, which would split it.", "The remaining notes are on the crystal's structure and ground state.", "A non-collinear magnetic order, of which none was calculated, may be lower.", "Without a U, the gap in r²SCAN+rVV10 of a compound with moments on an open d shell can be several times too narrow.", "r²SCAN+rVV10 can choose the wrong magnetic order, or give one to a crystal that really has none."], "caution": "The crystal's structure or ground state is in some doubt; see the notes after the results.", "structure": {"cell": {"a": 4.703, "c": 19.81}, "sites": [["Ba", "2a", 0, 0, 0], ["Ba", "2b", 0, 0, 0.25], ["Mn", "4f", "1/3", "2/3", 0.1506], ["Sb", "4f", "1/3", "2/3", 0.6147], ["O", "2c", "1/3", "2/3", 0.25]], "relaxed_in": "r²SCAN+rVV10", "starting_structure": "a measured one from the Crystallography Open Database"}, "values": {"sites": {"Ba1": {"Vzz_1e21_V_per_m2": -1.27, "asymmetry": 0.18, "isotope": "137Ba", "quadrupole_coupling_size_MHz": 7.23, "highest_NQR_line_MHz": 3.64}, "Ba2": {"Vzz_1e21_V_per_m2": 12.7, "asymmetry": 0.0, "isotope": "137Ba", "quadrupole_coupling_size_MHz": 72.6, "highest_NQR_line_MHz": 36.3}, "Mn": {"Vzz_1e21_V_per_m2": -4.01, "asymmetry": 0.02, "isotope": "55Mn", "quadrupole_coupling_size_MHz": 32.0, "highest_NQR_line_MHz": 9.6}, "Sb": {"Vzz_1e21_V_per_m2": -8.72, "asymmetry": 0.01, "Vzz_axis": "along c", "isotope": "121Sb", "quadrupole_coupling_size_MHz": 114, "highest_NQR_line_MHz": 34.3}, "O": {"Vzz_1e21_V_per_m2": 4.4, "asymmetry": 0.03, "isotope": "17O", "quadrupole_coupling_size_MHz": 2.72, "highest_NQR_line_MHz": 0.817}}}, "ground_state": {"method": "r²SCAN+rVV10", "program": "dft", "energy_above_hull_meV_per_atom": 0, "magnetic_order": "antiferromagnetic"}, "notes_on_the_results": {"notes": ["Among the atoms of Sb, Vzz lies along 2 different directions.", "By Löwdin's projections, Sb's p orbital along the axis of Vzz holds 1.42 electrons, and the two across it 1.38 each on average. These counts move charge from anions to cations, so they compare only between sites with like neighbours, and to about 0.03 electron. In our tests an imbalance of under 0.2 electron followed the gradient poorly.", "The remaining notes are on the crystal's structure and ground state.", "In its magnetic order, a distortion strains the crystal by up to 0.4% and shifts atoms by up to 0.02 Å, which is averaged out in the structure that is given."]}, "run_times": {"this_property": ["r²SCAN+rVV10 single point with electric field gradients (28 atoms, 48 k-points, spin-polarised): 59 s on 16 vCPUs (AMD EPYC).", "r²SCAN+rVV10 single point (28 atoms, 48 k-points, spin-polarised): 62 s on 16 vCPUs (AMD EPYC).", "Together these used 32 vCPU-minutes."]}}